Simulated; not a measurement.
{"title": "A matched pair for the selective deposition of In₂O₃: InCp, with SiMe₃(NMe₂) as the inhibitor, on Mo(110) and on HfO₂", "precursor": "InCp [(cyclopentadienyl)indium]", "inhibitor": "SiMe₃(NMe₂) [(dimethylamino)trimethylsilane]", "co-reactant": "H₂O [water]", "series": ["Selective deposition: each precursor, after SiMe₃(NMe₂) [(dimethylamino)trimethylsilane], on two surfaces. The first is bare Mo(110), and the second is amorphous HfO₂ with 6.7 OH per nm²"], "method": "Plane-wave PAW DFT, on periodic slabs. Learned potentials quenched any glass and proposed the poses and paths, and r²SCAN+rVV10 refined the lowest, so it gives the structures, bond lengths and charges. The other functionals' energies are single points on those structures, with hybrids only where the slab has a gap. A lower pose or path may exist, and only a few sorts of first reaction were searched. On a layer those were up to three sorts at what is left of the surface, and one attack on the inhibitor.", "known_errors": "Such calculations failed our test of whether they predict a measured selectivity. A kinetic rule, which we fixed beforehand, turned their energies into a call of growth on one surface, on the other, or with no selectivity. It was right for 22 of 50 published cases (44%), where always saying “no selectivity” is right for 25. Of the 25 selective cases it got 6 and had 3 backwards, and it called 9 of the other 25 selective. Where all the functionals agreed it was right for 19 of 38. On 24 further cases it got 11, as does that same guess. This tests the slabs, the energies and that rule together, and says nothing of any one energy's accuracy. The simpler comparisons of rates that are given here weren't tested themselves, and neither they nor the methods' agreement should be read as a forecast of whether or where a film grows. Each surface is one small, ideal patch, which is taken to stay as it is. A rate is that of the most reactive site that was found, however scarce, so a face with few such sites can seem as reactive as one with many. Steps, grain boundaries, dirt, later reactions, the precursor's decomposition in the gas and the growth of nuclei are left out, so a ratio of first steps' rates isn't a film's selectivity. This method's transition states missed our check against measurements: r²SCAN+rVV10 put 18 of 19, mostly of small molecules on silicon and metals, lower against the gas than experiments do, and was off by 0.38 eV on average (76% of their mean size, or 3.7 decades in a rate at 250 °C), and rev-vdW-DF2 by 0.30 eV (59%). A second check judged r²SCAN+rVV10's mean errors by pass marks that we fixed beforehand. Its measurements are mostly of small molecules, and its desorptions mostly of weakly bound ones, near 200 K. The 55 free-energy barriers to desorption from metals were 22% off, mostly too high, which passes, but is no better than guessing one value for all (rev-vdW-DF2 was 30% off, mostly too low, and misses). Without Au and Ag r²SCAN+rVV10's error is 32%, which would miss. The 31 on bare oxides and graphite were 18% off, which passes (rev-vdW-DF2 was 29% off, and misses). The 20 prefactors of desorption were 1.5 decades off, mostly too high, which only just passes, but is no better than guessing one value for all. The 16 free-energy barriers to a first reaction on metals were 26% off, mostly too low, which misses (rev-vdW-DF2 was 26% off, mostly too low, and misses). The 14 free-energy barriers to a layer's decomposition on metals were 51% off, mostly too high, which misses, and is no better than guessing one value for all (rev-vdW-DF2 was 50% off, and misses). The worst was four times too high, in a perfect layer that left its fragments no free site, and 3 more layers gave no value. The 10 chances that a precursor reacts at a collision were 4.2 decades off, too high in 8, which misses, and is no better than guessing one value for all (rev-vdW-DF2 was 4.0 decades off, too high in 8, and misses). About half of those references are our estimates from the dose that saturates a face, whereas the calculation is for its best site. The 12 chances that H₂ or CH₄ reacts at a collision with a metal were 1.6 decades off, too high in 12, which passes (rev-vdW-DF2 was 1.0 decades off, too high in 10, and passes). The 43 full layers' densities were 27% off, which misses. On metals the outcome was right for 42 of 43 molecules that react on heating, and 18 of 27 that leave whole, which misses. Another 5 of its slowest cases hadn't ended. No rate was checked for a precursor of Mo, Ru or Hf, on a native oxide, or for any precursor on a layer.", "definitions": "Energies are electronic ones, in eV, with no zero-point term. A binding energy, a top and a reaction energy count from the surface and the molecule apart, and are negative where they lie lower. A reaction's top is its highest saddle, or what stands in for one, and its products may lie higher still. Its barrier is that top above the whole molecule's bound state, as it's given. No barrier was searched between that state and the gas or a path's start, so the desorption barrier is taken as the binding's size. A reaction's values are those of the site where its path was followed, and its product may lie lower at another. A table of the fastest reaction's rates takes each method's own fastest at each temperature. But on a layer each reaction's way in from the gas was followed too, and gives the top where it's the harder step. A layer's loss counts from the intact layer, with any co-reactant apart. It's that of one of the better-held molecules, so a weaker one may go sooner, and the last ones later. A method that has no value for it is given r²SCAN+rVV10's in the fates. Those and the uptakes are a freshly dosed layer's, before any co-reactant. A star marks what is bound to the surface, and ·H a molecule or ligand that has taken up a hydrogen.", "rates": {"about": "Rates are by transition-state theory, from each named method's energies on r²SCAN+rVV10's structures, with a value for each temperature. The spread is the range of the methods' logarithms. rev-vdW-DF2 and optB88-vdW are close kin, so their agreement shows little. Gases are ideal, with their translation, rigid rotation, symmetry number and spin. Calculated vibrations are r²SCAN+rVV10's harmonic ones, of the whole molecule and of the surface's light atoms that it engages. A small imaginary one counts as real, and any under 50 cm⁻¹ is raised to that. Estimated vibrations come from a rule of ours, which turns a gas's rigid motions into soft vibrations and is fitted to calculated ones, so their prefactors are only typical ones. On 919 calculated states, most of them outside that fit, it misses the free energy's thermal part by 12% on average (about 13-fold in a rate at 280 °C), and by far more with bulky ligands, so it's shifted to match a like calculated state where there is one. For a bulky precursor that is bonded or reacting on an insulator's layer, that shift instead comes from fits of ours to how tightly its structure is held, made on about 4,000 calculated states. With each face left out in turn, they miss those states' thermal part by 5% on average (about threefold in a rate at 250 °C). They're less sure in the most crowded states, and at a top that is no saddle. On a conductor's layer the same fits are used, and are less sure, since they were made on insulators. They're corrected there by half of their mean miss on the clean face, for that precursor or else for others. Every site is taken to cover 0.2 nm², to match the calculated one, to ignore its neighbours and to trap each molecule that strikes it while it's empty. Desorption follows from that by detailed balance. “At once” marks a constant over kT/h, about 10¹³ s⁻¹, where this theory fails and no spread is given. A reaction's rate is how fast an unreacted site is converted for good, if that were its only reaction. A product can fall back until its by-product leaves, or until a further step uses it up, which is assumed to take a second. Only the time that a site spends unreacted is counted, so a rate can exceed that step's. A layer's group that leaves as a molecule counts as lost only once it's in the gas. An H atom that splits off an arriving molecule on a metal is assumed not to return. The rate includes the wait for a molecule, so it can't exceed the collisions, and methods that all reach that limit may still differ on the barrier. Tunnelling, other conformers and a weakly bound molecule's free gliding are left out, so the spread isn't the whole error. These are single steps on an ideal face, and not rates of growth.", "celsius": [150, 250, 350], "pressures_Pa": {"precursor": 10, "inhibitor": 100, "co-reactant": 100}}, "surfaces": {"Mo(110)": {"is": "bare Mo(110)", "work_function_eV": {"r²SCAN+rVV10": 4.74}}, "HfO₂": {"is": "amorphous HfO₂ with 6.7 OH per nm²", "note": "This is one patch of 1.2 nm² of one glass, whose sites differ from each other and from other patches'.", "slab's_band_edges_from_the_vacuum_eV": {"r²SCAN+rVV10": {"highest_filled": -5.69, "lowest_empty": -1.4}, "HSE06-D3(BJ)": {"highest_filled": -6.39, "lowest_empty": -1.07}}}}, "precursor_on_the_clean_surfaces": {"Mo(110)": {"doubts": ["Some of these results are doubtful; see the notes after them."], "whole_molecule": {"held_by": "4 bonds between its In and the face's Mo, 5 bonds between its C and the face's Mo and 1 bond between its H and the face's Mo", "shortest_distances_Å": {"its In to the face's Mo": 2.8, "its C to the face's Mo": 2.32, "its H to the face's Mo": 2.01}, "its_most_stretched_bond": "In–C, by 48%", "bader_charge_of_the_bound_molecule_e": -0.6, "binding_energy_eV": {"r²SCAN+rVV10": -2.71, "rev-vdW-DF2": -2.35, "optB88-vdW": -2.24, "spread": "0.47 eV (17%)"}, "vibrations": "calculated", "desorption": {"log10_prefactor_per_second_at_250_C": 17.1, "log10_rate_constant_per_second": {"r²SCAN+rVV10": [-15.2, -9.0, -4.8], "rev-vdW-DF2": [-10.8, -5.5, -1.8], "optB88-vdW": [-9.6, -4.4, -1.0], "spread": [5.6, 4.6, 3.8]}}}, "fastest_reaction_by_r²SCAN+rVV10_at_250_C": {"equation": "InCp → In* + C₅H₅*", "doubts": ["Some of these results are doubtful; see the notes after them."], "sort": "scission of its In–C₅H₅ bond", "lengths_at_its_top_Å": {"In–C, parting": 2.79}, "bader_charge_of_the_gas's_atoms_at_its_end_e": -1.04, "reaction_energy_eV": {"r²SCAN+rVV10": -3.97, "rev-vdW-DF2": -3.58, "optB88-vdW": -3.4, "spread": "0.57 eV (14%)"}, "vibrations": "calculated", "log10_prefactor_per_second_at_250_C": 12.8, "notes_on_the_results": {"doubts": ["One of its bonds parts where no saddle was located, so its saddle is that of another stage."]}}, "other_reactions": [{"equation": "InCp → C₅H₄In* + H*, by C–H scission", "r²SCAN+rVV10": {"reaction_energy_eV": -3.44}}], "notes_on_the_results": {"doubts": ["The bound molecule has a bond far longer than in the gas (In–C, by 48%), so it's only loosely called whole. Its binding, and the barriers that count from it, are those of a molecule that has already opened or partly come apart."]}}, "HfO₂": {"cell": "1.19 nm², 105 atoms before the gas, 1×1 k-points and 540 eV", "whole_molecule": {"held_by": "no bond or hydrogen bond, going by distances", "shortest_distances_Å": {"its In to the face's Hf": 3.91}, "its_most_stretched_bond": "In–C, by 5%", "bader_charge_of_the_bound_molecule_e": 0.03, "binding_energy_eV": {"r²SCAN+rVV10": -0.86, "rev-vdW-DF2": -0.71, "optB88-vdW": -0.94, "HSE06-D3(BJ)": -1.03, "ωB97M-V": -0.96, "spread": "0.32 eV (37%)"}, "vibrations": "calculated", "desorption": {"log10_prefactor_per_second_at_250_C": 15.9, "log10_rate_constant_per_second": {"r²SCAN+rVV10": [6.9, 8.7, 9.8], "rev-vdW-DF2": [8.7, 10.1, 11.0], "optB88-vdW": [6.0, 7.9, 9.2], "HSE06-D3(BJ)": [4.9, 7.0, 8.5], "ωB97M-V": [5.8, 7.7, 9.0], "spread": [3.8, 3.1, 2.5]}}}, "fastest_reaction_by_r²SCAN+rVV10_at_250_C": {"equation": "O–H* + InCp → O–In* + CpH", "sort": "exchange of its C₅H₅ with the face's O–H", "lengths_at_its_top_Å": {"O–H, parting": 1.24, "H–C, forming": 1.39, "In–O, forming": 2.46}, "reaction_energy_with_the_by_product_in_the_gas_eV": {"r²SCAN+rVV10": -0.19, "rev-vdW-DF2": -0.13, "optB88-vdW": -0.25, "HSE06-D3(BJ)": -0.17, "ωB97M-V": -0.21, "spread": "0.12 eV (63%)"}, "desorption_barrier_of_the_by_product_eV": {"r²SCAN+rVV10": 0.48, "rev-vdW-DF2": 0.4, "optB88-vdW": 0.49, "HSE06-D3(BJ)": 0.52, "ωB97M-V": 0.47, "spread": "0.12 eV (25%)"}, "vibrations": "calculated", "log10_prefactor_per_second_at_250_C": 11.9}, "other_reactions": [{"equation": "InCp → In* + C₅H₅*", "r²SCAN+rVV10": {"reaction_energy_eV": -0.36}, "notes_on_the_results": {"doubts": ["At 250 °C its product mostly falls back."]}}]}}, "inhibitor_on_the_clean_surfaces": {"Mo(110)": {"whole_molecule": {"held_by": "1 bond between its N and the face's Mo", "shortest_distances_Å": {"its N to the face's Mo": 2.45}, "its_most_stretched_bond": "Si–N, by 5%", "bader_charge_of_the_bound_molecule_e": -0.12, "binding_energy_eV": {"r²SCAN+rVV10": -1.33, "rev-vdW-DF2": -1.1, "optB88-vdW": -1.15, "spread": "0.23 eV (17%)"}, "vibrations": "calculated", "desorption": {"log10_prefactor_per_second_at_250_C": 18.6, "log10_rate_constant_per_second": {"r²SCAN+rVV10": [3.2, 6.1, 8.1], "rev-vdW-DF2": [5.9, 8.4, 10.0], "optB88-vdW": [5.3, 7.9, 9.6], "spread": [2.7, 2.3, 1.9]}}}, "fastest_reaction_by_r²SCAN+rVV10_at_250_C": {"equation": "SiMe₃(NMe₂) → C₅H₁₄NSi* + H*, by C–H scission", "doubts": ["Some of these results are doubtful; see the notes after them."], "sort": "scission of one of its C–H bonds", "lengths_at_its_top_Å": {"C–H, parting": 1.43}, "bader_charge_of_the_gas's_atoms_at_its_end_e": -1.11, "reaction_energy_eV": {"r²SCAN+rVV10": -2.35, "rev-vdW-DF2": -2.03, "optB88-vdW": -1.97, "spread": "0.38 eV (16%)"}, "vibrations": "calculated", "log10_prefactor_per_second_at_250_C": 12.0, "notes_on_the_results": {"doubts": ["Its reaction energy is that of a lower form of the product, to which no way was calculated."]}}, "other_reactions": [{"equation": "SiMe₃(NMe₂) → SiC₄H₁₂N* + CH₃*", "doubts": ["Some of these results are doubtful; see the notes after them."], "r²SCAN+rVV10": {"reaction_energy_eV": -2.36}, "notes_on_the_results": {"doubts": ["Its reaction energy is that of a lower form of the product, to which no way was calculated."]}}, {"equation": "SiMe₃(NMe₂) → SiMe₃* + NMe₂*", "doubts": ["Some of these results are doubtful; see the notes after them."], "r²SCAN+rVV10": {"reaction_energy_eV": -2.42}, "notes_on_the_results": {"doubts": ["No path was found.", "On its path the molecule comes near its periodic image, so the values include that contact."]}}]}, "HfO₂": {"cell": "1.19 nm², 105 atoms before the gas, 1×1 k-points and 540 eV", "whole_molecule": {"held_by": "1 bond between its N and the face's Hf", "shortest_distances_Å": {"its N to the face's Hf": 2.73}, "its_most_stretched_bond": "Si–N, by 4%", "bader_charge_of_the_bound_molecule_e": 0.02, "binding_energy_eV": {"r²SCAN+rVV10": -1.17, "rev-vdW-DF2": -0.89, "optB88-vdW": -1.18, "HSE06-D3(BJ)": -1.27, "ωB97M-V": -1.31, "spread": "0.42 eV (36%)"}, "vibrations": "calculated", "desorption": {"log10_prefactor_per_second_at_250_C": 19.3, "log10_rate_constant_per_second": {"r²SCAN+rVV10": [6.9, 9.3, 10.9], "rev-vdW-DF2": [10.4, 12.1, "at once"], "optB88-vdW": [6.9, 9.3, 10.9], "HSE06-D3(BJ)": [5.8, 8.4, 10.1], "ωB97M-V": [5.3, 8.0, 9.8], "spread": [5.1, 4.1, null]}}}, "fastest_reaction_by_r²SCAN+rVV10_at_250_C": {"equation": "O–H* + SiMe₃(NMe₂) → O–SiMe₃* + HNMe₂", "sort": "exchange of its NMe₂ with the face's O–H", "lengths_at_its_top_Å": {"O–H, parting": 1.67, "H–N, forming": 1.04, "Si–O, forming": 1.85}, "reaction_energy_with_the_by_product_in_the_gas_eV": {"r²SCAN+rVV10": -0.96, "rev-vdW-DF2": -0.85, "optB88-vdW": -0.94, "HSE06-D3(BJ)": -1.02, "ωB97M-V": -0.95, "spread": "0.17 eV (18%)"}, "desorption_barrier_of_the_by_product_eV": {"r²SCAN+rVV10": 0.95, "rev-vdW-DF2": 0.84, "optB88-vdW": 1.01, "HSE06-D3(BJ)": 0.97, "ωB97M-V": 0.93, "spread": "0.17 eV (18%)"}, "vibrations": "calculated", "log10_prefactor_per_second_at_250_C": 11.8}, "other_reactions": [{"equation": "SiMe₃(NMe₂) → SiMe₃* + NMe₂*, with further changes of bonds", "doubts": ["Some of these results are doubtful; see the notes after them."], "r²SCAN+rVV10": {"reaction_energy_eV": -1.41}, "notes_on_the_results": {"doubts": ["Bonds other than its own changed too, and the energies include that.", "Its reaction energy is that of a lower form of the product, to which no way was calculated."]}}]}}, "inhibitor_layers": {"Mo(110)": {"form": "a layer of SiC₅H₁₄N from SiMe₃(NMe₂), held by C–Mo and N–Mo bonds (SiMe₃(NMe₂) → SiC₅H₁₄N* + ½ H₂)", "molecules_in_the_cell": 3, "molecules_per_nm2": 2.0, "height_Å": 5.5, "bonds_to_the_face": {"C–Mo": {"for_each_molecule": 2.3, "mean_Å": 2.36}, "N–Mo": {"for_each_molecule": 1.0, "mean_Å": 2.44}}, "share_of_the_face_hidden_from_above": 0.82, "widest_opening_from_above_Å": 1.9, "widest_opening_with_one_missing_Å": 7.2, "energy_of_adding_the_first_eV": {"r²SCAN+rVV10": -1.64, "rev-vdW-DF2": -1.46, "optB88-vdW": -1.42, "spread": "0.22 eV (13%)"}, "loss_by_heat": {"equation": "C₅H₁₄NSi* → CH₂* + C₄H₁₂NSi*", "doubts": ["Only the scission of one of each molecule's Si–C bonds was searched. Its other bonds may part far sooner.", "Some of these results are doubtful; see the notes after them."], "reaction_energy_eV": {"r²SCAN+rVV10": -0.34, "rev-vdW-DF2": -0.27, "optB88-vdW": -0.13, "spread": "0.21 eV (62%)"}, "vibrations": "calculated and estimated", "log10_rate_of_crossing_its_top_per_molecule_per_second": {"r²SCAN+rVV10": [9.5, 10.1, 10.5], "rev-vdW-DF2": [9.8, 10.3, 10.7], "optB88-vdW": [8.6, 9.4, 9.9], "spread": [1.2, 0.9, 0.8]}, "notes_on_the_results": {"doubts": ["By r²SCAN+rVV10 at 250 °C its product mostly falls back, so its rate of crossing is an upper limit on its decomposing by this path.", "In C₅H₁₄NSi* → CH₂* + C₄H₁₂NSi* nothing was followed to the gas. Its products lie where the path ended, which may be far above their lowest places. So the molecule may decompose nearly as fast as it crosses that top."]}}, "loss_by_H₂O": {"equation": "C₅H₁₄NSi* + H₂O → SiMe₃(NMe₂) + OH*", "doubts": ["Some of these results are doubtful; see the notes after them."], "reaction_energy_with_the_by_product_in_the_gas_eV": {"r²SCAN+rVV10": 0.45, "rev-vdW-DF2": 0.39, "optB88-vdW": 0.39, "spread": "0.06 eV (13%)"}, "the_same_with_the_product_settled_to_a_lower_form_which_the_rates_do_not_use_eV": {"r²SCAN+rVV10": -0.12, "rev-vdW-DF2": -0.11, "optB88-vdW": -0.07, "spread": "0.05 eV (42%)"}, "vibrations": "calculated", "log10_rate_per_molecule_per_second": {"r²SCAN+rVV10": [1.1, 1.3, 1.6], "rev-vdW-DF2": [0.4, 0.8, 1.1], "optB88-vdW": [1.3, 1.5, 1.7], "spread": [0.9, 0.7, 0.6]}, "notes_on_the_results": {"doubts": ["This is of H₂O's binding. The face has rearranged under the bound molecule, in that 1 of its Mo–H and 1 of its Mo–C bonds parted. The binding includes that, and no barrier to it was searched for.", "The layer is crowded, in that its weakest molecule gains 0.4 eV less than a lone one in r²SCAN+rVV10. Any one molecule's loss can relieve that, so a fast loss may only thin the layer."]}}}, "HfO₂": {"height_Å": 3.5, "bonds_to_the_face": {"Si–O": {"for_each_molecule": 1.0, "mean_Å": 1.66}}, "share_of_the_face_hidden_from_above": 0.76, "widest_opening_from_above_Å": 3.5, "widest_opening_with_one_missing_Å": 5.1, "face's_protons_left_in_the_cell": {"O–H": 5}, "energy_of_adding_the_first_eV": {"r²SCAN+rVV10": -1.02, "rev-vdW-DF2": -0.89, "optB88-vdW": -1.01, "HSE06-D3(BJ)": -1.08, "ωB97M-V": -1.03, "spread": "0.19 eV (19%)"}, "loss_by_heat": {"equation": "C₃H₉OSi* + H* → C₃H₁₀OSi", "note": "In r²SCAN+rVV10 its top is crossed far faster than this, and the rate is set by the escape of what leaves.", "reaction_energy_with_the_by_product_adsorbed_eV": {"r²SCAN+rVV10": 0.79, "rev-vdW-DF2": 0.72, "optB88-vdW": 0.72, "HSE06-D3(BJ)": 0.78, "ωB97M-V": 0.82, "spread": "0.10 eV (13%)"}, "reaction_energy_with_the_by_product_in_the_gas_eV": {"r²SCAN+rVV10": 2.28, "rev-vdW-DF2": 2.02, "optB88-vdW": 2.25, "HSE06-D3(BJ)": 2.31, "ωB97M-V": 2.36, "spread": "0.34 eV (15%)"}, "vibrations": "calculated", "log10_rate_per_molecule_per_second": {"r²SCAN+rVV10": [-7.8, -2.8, 0.5], "rev-vdW-DF2": [-4.7, -0.3, 2.6], "optB88-vdW": [-7.4, 0.8], "HSE06-D3(BJ)": [-8.2, -3.1, 0.3], "ωB97M-V": [-8.7, -3.6, -0.1]}}, "loss_by_H₂O": {"equation": "C₃H₉OSi* + H₂O → C₃H₁₀OSi + OH*", "reaction_energy_with_the_by_product_in_the_gas_eV": {"r²SCAN+rVV10": 0.47, "rev-vdW-DF2": 0.45, "optB88-vdW": 0.6, "HSE06-D3(BJ)": 0.62, "ωB97M-V": 0.55, "spread": "0.17 eV (36%)"}, "vibrations": "calculated", "log10_rate_per_molecule_per_second": {"r²SCAN+rVV10": [0.6, 1.0, 1.1], "rev-vdW-DF2": [0.1, 0.3, 0.5], "optB88-vdW": [0.1, 0.5, 0.7], "HSE06-D3(BJ)": [-0.7, -0.3, 0.0], "ωB97M-V": [-0.4, 0.3, 0.5], "spread": [1.3, 1.3, 1.1]}}}}, "precursor_on_a_full_layer": {"Mo(110)": {"note": "These take the layer as given, though r²SCAN+rVV10 doesn't show it to stay at 150 or 250 or 350 °C.", "doubts": ["Some of these results are doubtful; see the notes after them."], "whole_molecule": {"held_by": "no bond or hydrogen bond, going by distances", "shortest_distances_Å": {"its C to an inhibitor's H": 2.73}, "height_of_its_In_above_the_undisturbed_layer's_highest_heavy_atom_Å": 2.9, "bader_charge_of_the_bound_molecule_e": 0.01, "binding_energy_eV": {"r²SCAN+rVV10": -0.42, "rev-vdW-DF2": -0.36, "optB88-vdW": -0.51, "spread": "0.15 eV (36%)"}, "vibrations": "estimated", "desorption": {"log10_rate_constant_per_second": {"r²SCAN+rVV10": [12.4, "at once", "at once"], "rev-vdW-DF2": ["at once", "at once", "at once"], "optB88-vdW": [11.3, 12.3, 12.9]}}}, "notes_on_the_results": {"doubts": ["The whole precursor also has a lower state between the inhibitors. In r²SCAN+rVV10 it lies at -1.43 eV from the gas, and a held structure on that way in at +0.06. The rates don't wait in it, and so may be too high where it's cool."]}}, "HfO₂": {"note": "These take the layer as given, though r²SCAN+rVV10 doesn't show it to stay at 350 °C.", "cell": "1.19 nm², with 141 atoms in the slab and its layer, 1×1 k-points and a cutoff of 540 eV", "not_searched": ["The clean face's reaction InCp → In* + C₅H₅* wasn't searched here."], "whole_molecule": {"held_by": "no bond or hydrogen bond, going by distances", "shortest_distances_Å": {"its In to an inhibitor's H": 2.97}, "height_of_its_In_above_the_undisturbed_layer's_highest_heavy_atom_Å": -0.4, "bader_charge_of_the_bound_molecule_e": 0.05, "binding_energy_eV": {"r²SCAN+rVV10": -0.67, "rev-vdW-DF2": -0.54, "optB88-vdW": -0.81, "HSE06-D3(BJ)": -0.75, "ωB97M-V": -0.77, "spread": "0.27 eV (40%)"}, "vibrations": "estimated", "desorption": {"log10_prefactor_per_second_at_250_C": 16.1, "log10_rate_constant_per_second": {"r²SCAN+rVV10": [9.4, 10.7, 11.6], "rev-vdW-DF2": [11.0, 12.0, 12.7], "optB88-vdW": [7.8, 9.4, 10.5], "HSE06-D3(BJ)": [8.5, 9.9, 10.9], "ωB97M-V": [8.3, 9.8, 10.8], "spread": [3.2, 2.6, 2.2]}}}, "fastest_reaction_by_r²SCAN+rVV10_at_250_C": {"equation": "O–H* + InCp → O–In* + CpH", "sort": "exchange of its C₅H₅ with the face's O–H", "lengths_at_its_top_Å": {"O–H, parting": 1.24, "H–C, forming": 1.43, "In–O, forming": 2.46}, "reaction_energy_with_the_by_product_in_the_gas_eV": {"r²SCAN+rVV10": 0.13, "rev-vdW-DF2": 0.15, "optB88-vdW": -0.03, "HSE06-D3(BJ)": 0.02, "ωB97M-V": 0.05, "spread": "0.18 eV (138%)"}, "desorption_barrier_of_the_by_product_eV": {"r²SCAN+rVV10": 0.51, "rev-vdW-DF2": 0.39, "optB88-vdW": 0.59, "HSE06-D3(BJ)": 0.58, "ωB97M-V": 0.59, "spread": "0.20 eV (39%)"}, "vibrations": "calculated and estimated", "log10_prefactor_per_second_at_250_C": 12.5}}}, "precursor_on_a_layer_with_one_molecule_missing": {"Mo(110)": {"note": "These take the layer as given, though r²SCAN+rVV10 doesn't show it to stay at 150 or 250 or 350 °C.", "not_searched": ["No further reaction was searched, since in the learned potential the precursor reacts freely with the face itself."], "whole_molecule": {"held_by": "bonding of its In to the face's Mo, bonding of its H to the face's Mo and bonding of its C to the face's Mo", "shortest_distances_Å": {"its In to the face's Mo": 2.67}, "height_of_its_In_above_the_undisturbed_layer's_highest_heavy_atom_Å": -2.5, "bader_charge_of_the_bound_molecule_e": -0.81, "binding_energy_eV": {"r²SCAN+rVV10": -2.44, "rev-vdW-DF2": -2.08, "optB88-vdW": -2.02, "spread": "0.42 eV (17%)"}, "vibrations": "estimated", "desorption": {"log10_prefactor_per_second_at_250_C": 17.6, "log10_rate_constant_per_second": {"r²SCAN+rVV10": [-10.9, -5.4, -1.7], "rev-vdW-DF2": [-6.7, -2.0, 1.1], "optB88-vdW": [-5.9, -1.4, 1.6], "spread": [5.0, 4.0, 3.3]}}}, "fastest_reaction_by_r²SCAN+rVV10_at_250_C": {"equation": "InCp → In* + C₅H₅*", "sort": "scission of its In–C₅H₅ bond", "lengths_at_its_top_Å": {"In–C, parting": 3.08}, "reaction_energy_eV": {"r²SCAN+rVV10": -2.99, "rev-vdW-DF2": -2.68, "optB88-vdW": -2.53, "spread": "0.46 eV (15%)"}, "vibrations": "estimated", "log10_prefactor_per_second_at_250_C": 13.6}}, "HfO₂": {"note": "These take the layer as given, though r²SCAN+rVV10 doesn't show it to stay at 350 °C.", "cell": "1.19 nm², with 129 atoms in the slab and its layer, 1×1 k-points and a cutoff of 540 eV", "not_searched": ["The clean face's reaction InCp → In* + C₅H₅* wasn't searched here."], "whole_molecule": {"held_by": "no bond or hydrogen bond, going by distances", "shortest_distances_Å": {"its In to the face's Hf": 4.07}, "height_of_its_In_above_the_undisturbed_layer's_highest_heavy_atom_Å": -2.8, "bader_charge_of_the_bound_molecule_e": 0.04, "binding_energy_eV": {"r²SCAN+rVV10": -0.74, "rev-vdW-DF2": -0.61, "optB88-vdW": -0.87, "HSE06-D3(BJ)": -0.92, "ωB97M-V": -0.85, "spread": "0.31 eV (42%)"}, "vibrations": "estimated", "desorption": {"log10_prefactor_per_second_at_250_C": 16.1, "log10_rate_constant_per_second": {"r²SCAN+rVV10": [8.6, 10.1, 11.0], "rev-vdW-DF2": [10.1, 11.3, 12.1], "optB88-vdW": [7.1, 8.9, 10.0], "HSE06-D3(BJ)": [6.5, 8.4, 9.6], "ωB97M-V": [7.3, 9.0, 10.1], "spread": [3.6, 2.9, 2.5]}}}, "fastest_reaction_by_r²SCAN+rVV10_at_250_C": {"equation": "O–H* + InCp → O–In* + CpH", "sort": "exchange of its C₅H₅ with the face's O–H", "lengths_at_its_top_Å": {"O–H, parting": 1.26, "H–C, forming": 1.38, "In–O, forming": 2.47}, "reaction_energy_with_the_by_product_in_the_gas_eV": {"r²SCAN+rVV10": -0.07, "rev-vdW-DF2": -0.08, "optB88-vdW": -0.22, "HSE06-D3(BJ)": -0.14, "ωB97M-V": -0.12, "spread": "0.15 eV"}, "desorption_barrier_of_the_by_product_eV": {"r²SCAN+rVV10": 0.5, "rev-vdW-DF2": 0.38, "optB88-vdW": 0.57, "HSE06-D3(BJ)": 0.53, "ωB97M-V": 0.55, "spread": "0.19 eV (38%)"}, "vibrations": "calculated and estimated", "log10_prefactor_per_second_at_250_C": 12.7}, "other_reactions": [{"equation": "O–[C₃H₉Si]* + InCp → O–In* + [C₃H₉Si]C₅H₅, where the inhibitor's group is in square brackets", "r²SCAN+rVV10": {"reaction_energy_with_the_by_product_in_the_gas_eV": 1.54}}]}}, "comparison": {"about": "These are calculated steps on ideal slabs, and no forecast of whether or where a film grows, even where the methods agree. A rule that we built on such steps called 22 of 50 published cases of selective deposition rightly (44%), where always saying “no selectivity” gets 25. What follows comes from the same states as the rates above. The precursor's uptake is how often an empty site gains it for at least a second. Where the bound molecule stays that long, every collision is assumed to count, less any that a calculated saddle before that state turns back. Otherwise it's the collisions times the chance of its likeliest reaction that leaves its central atom there. It has a range where a product can fall back or carry that atom off, or where the whole molecule, if it ignored its neighbours, would fill most sites but leaves within a second, as the further step that uses that state up takes a second or no time. Where r²SCAN+rVV10 has a by-product leave within that second, its calculated exit is the further step, and gives no range. By our own criterion the inhibitor stays where a lone molecule takes the layer's form within 100 s at 100 Pa, and then can't return to the gas within a second. A form that loses an H to a metal, or an acidic one to a bare metallic nitride's N or a metal's adsorbed O (whose hop to the metal is assumed), stays instead unless it's over 0.2 eV uphill in free energy, with that H adsorbed or gone as H₂ at 0.1 Pa, and always where we lack the H's energy. The layer is then taken to be complete, unless heat removes one of its molecules, or takes one over the top of a scission on a metal (other than a β hydrogen's), within a second, which may only thin it, and the precursor then has no rate. Nor has it where a form that wouldn't last crosses such a top, or loses one of two fragments other than H, sooner than it returns to the gas. Otherwise, where no form stays the surface is taken to be clean, though a few molecules may still break there, and where only another form does, whose layer wasn't calculated, the precursor has no rate. A layer is full by our own cut-off on what a further molecule gains, and a missing molecule's site is as it was before the inhibitor came. Further bonds, cross-links and reactions of a molecule's leftover ligands are left out, and only a few sorts of loss were searched. A form that has given off a by-product is assumed not to return, though on a hydroxylated oxide it might, by taking a neighbouring OH's proton.", "the_inhibitor's_fate": {"Mo(110)": {"note": "These leave out a possible way of decomposing, which wasn't searched.", "r²SCAN+rVV10": ["thins or decomposes", "thins or decomposes", "thins or decomposes"], "rev-vdW-DF2": ["thins or decomposes", "thins or decomposes", "thins or decomposes"], "optB88-vdW": ["thins or decomposes", "thins or decomposes", "thins or decomposes"]}, "HfO₂": {"r²SCAN+rVV10": ["stays", "stays", "thins or decomposes"], "rev-vdW-DF2": ["stays", "stays", "thins or decomposes"], "optB88-vdW": ["stays", "stays", "thins or decomposes"], "HSE06-D3(BJ)": ["stays", "stays", "thins or decomposes"], "ωB97M-V": ["stays", "stays", "stays"]}}, "log10_of_the_precursor's_uptake_on_Mo(110)_over_that_on_HfO₂": {"without the inhibitor": {"r²SCAN+rVV10": [2.4, 2.7, 2.9], "rev-vdW-DF2": [3.6, 3.7, 3.7], "optB88-vdW": ["0.7 to 1.9", "1.3 to 2.3", 2.6], "spread": [2.9, 2.4, 1.1]}}, "at_250_C": {"the inhibitor": "By r²SCAN+rVV10, on Mo(110) the inhibitor thins or decomposes, and on HfO₂ it stays. On Mo(110) heat breaks up a better-held molecule of the layer in very roughly 10^-10 s (C₅H₁₄NSi* → CH₂* + C₄H₁₂NSi*, -0.3 eV), though its fragments may rejoin. What that leaves can differ from the calculated gap. On Mo(110) H₂O removes a better-held molecule of the layer in about 10^-1 s (C₅H₁₄NSi* + H₂O → SiMe₃(NMe₂) + OH*, +0.4 eV), which may only thin it, as it's crowded. What that leaves can differ from the calculated gap. On HfO₂ heat removes a better-held molecule of the layer in about 10^3 s (C₃H₉OSi* + H* → C₃H₁₀OSi, +2.3 eV). What that leaves can differ from the calculated gap. On HfO₂ H₂O removes a better-held molecule of the layer in about 10^-1 s (C₃H₉OSi* + H₂O → C₃H₁₀OSi + OH*, +0.5 eV). What that leaves can differ from the calculated gap. On HfO₂ one more molecule would still lower the free energy, by about 0.8 eV, so a real layer is probably denser, and may block better.", "without the inhibitor": "By r²SCAN+rVV10, on Mo(110) the precursor binds by 2.7 eV and stays, and is assumed to be taken up at every collision, which is an upper limit, as any barrier on its way in is left out. On Mo(110) its bound state already has a bond far longer than in the gas, and so is partly reacted. On HfO₂ the precursor is taken up by reacting (O–H* + InCp → O–In* + CpH), at about 10^2 s⁻¹. Its calculated uptake is at least tenfold faster on Mo(110) by all 3 methods. It's over 1 s⁻¹ on both by all 3 methods."}}}